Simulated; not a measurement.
{"material": "amorphous SiO₂/largely crystalline HfO₂ with an oxide layer of 50% Ge and 50% Zr", "family": "dipole layers between amorphous silica and largely crystalline hafnia", "design": {"dopant": "Ge", "codopant": "Zr", "share": 50}, "added_cations_1e14_per_cm2": {"Ge": 3.63, "Zr": 3.63}, "method": "Learned potentials made this structure. NEP89 quenched the two films, and PET-MAD relaxed them, and then, with every mass set to 25 u, melted the middle of the stack at 5000 K, held it at 3200 K for 4.5 ps, cooled it to 1400 K in 9 ps and then to 100 K, and relaxed it. r²SCAN at 500 eV (PAW, Γ point, dipole correction) then relaxed it for up to 12 steps, towards 0.12 eV/Å. Atoms tagged 0 stayed where the potentials put them, and those tagged 2 moved as one body. The undoped stacks' and crystalline oxides' values were calculated beforehand in the DFT code, with the same PAW files. A threshold shift is the vacuum step of a blank, which is the same stack with a layer of HfO₂, less this stack's.", "check_against_measurements": "This method missed its check: for six elements, differences between mean shifts were 0.32 V off, where 0.25 was allowed and predicting no change gives 0.44. That supports a large change's direction, and not its size. The other quantities are unchecked. No measured shift was compared for Ge. No measured shift was compared for Zr.", "limits": "There is no silicon channel, gate metal or fixed charge, and the layer was put at the interface by hand. The potentials have no explicit long-range electrostatics. PET-MAD's energies favour large dipoles more than r²SCAN's do, so it probably exaggerates differences between layers. The slab's free faces can set its gap. The melt's height is fixed by an assumed volume for each oxide, which the added thickness mostly repeats.", "note": "This is one small glass. Its step scatters from glass to glass by 0.6 to 1.2 V, depending on the layer, so only the mean of many is a prediction. A state's shares are as the DFT code divides it among the atoms, and another division would give other shares.", "zero_of_the_shifts": "The blank only adds HfO₂ to HfO₂, which should shift nothing, yet its vacuum step lies 0.26 ± 0.05 V from that of the stack with no layer, for an unknown cause. So the zero of these shifts is unsure by about that much, and those from the blank were mostly more negative than the measured ones. This layer's mean shift is negative from the blank and positive from the stack with no layer, so the calculation doesn't show which way it moves a threshold.", "threshold_shift_of_all_cells_V": {"mean": -0.046, "standard_error": 0.062, "cells": 127, "mean_from_the_stack_with_no_layer": 0.218}, "r2SCAN": {"vacuum_step_hafnia_less_silica_eV": -1.995, "slab_gap_eV": 3.749, "highest_filled_state_shares": {"O": 0.95, "Si": 0.01, "Hf": 0.02, "Ge": 0.01, "Zr": 0.01}, "lowest_empty_state_shares": {"O": 0.47, "Si": 0.01, "Hf": 0.1, "Ge": 0.15, "Zr": 0.27}, "threshold_shift_V": 0.368, "largest_force_left_eV_per_angstrom": 0.058, "dopants": {"Ge": {"effective_coordination_number": 4.4, "oxygen_bond_angstrom": 1.8, "share_of_its_oxygens_on_Si": 0.25, "share_of_its_oxygens_on_Hf": 0.38}, "Zr": {"effective_coordination_number": 5.22, "oxygen_bond_angstrom": 2.086, "share_of_its_oxygens_on_Si": 0.33, "share_of_its_oxygens_on_Hf": 0.39}}, "Si_O_Si_bridges": 42, "oxygens_on_one_Si": 12, "O_O_bonds": 0}, "structure_from_the_learned_potentials": {"cell_angstrom": [10.5, 10.5, 29.0], "elements": "O O O Si O Si Si Si O O O O O O Si O Si Si O O O O O O Si O Si O O Si Si Si O Si O O O Si Si O O O O O O O O Si O O O Si O Si O O O O O O Si O Si O Si O Si O Si O Si O O O O O O O Hf O O O O O O Hf Hf Hf O Hf O Hf O O Hf O O O O O O O O O O Hf O O Hf O O O O Hf O Hf Hf O O O O Hf O Hf O O Hf O O O Hf Hf O O Hf Hf Hf Hf O Hf Hf O O Hf O O O O O O O O Ge Ge O Zr O Ge Zr O Ge O Zr O O O O Zr", "tags": "101000111111111001111000110001010101111100111011101011100000001001110000112112112122122211111222121211211222112211112222212112211111212222212221111111111111111111111111", "positions_angstrom": [[4.619, 0.151, 12.427], [4.009, 0.845, 5.664], [2.333, 5.516, 14.207], [4.506, 9.771, 5.779], [3.148, 3.468, 6.131], [2.521, 4.906, 6.727], [2.909, 5.132, 9.642], [9.184, 2.983, 9.199], [4.431, 2.776, 14.273], [5.497, 7.659, 13.582], [10.335, 5.864, 18.364], [0.885, 8.182, 10.037], [1.31, 5.533, 9.777], [7.575, 8.807, 12.302], [7.209, 1.846, 11.14], [4.399, 2.02, 8.024], [7.486, 9.611, 5.97], [4.86, 1.125, 9.351], [6.904, 2.012, 12.731], [3.525, 0.541, 10.071], [8.14, 0.498, 11.036], [7.993, 0.663, 5.829], [10.472, 0.589, 6.213], [8.596, 8.468, 5.556], [3.69, 9.97, 11.291], [6.311, 6.818, 11.262], [9.773, 7.464, 6.112], [3.448, 8.718, 5.067], [9.188, 4.302, 8.241], [5.246, 3.72, 15.314], [3.411, 1.947, 6.726], [6.814, 7.424, 12.683], [0.634, 7.739, 5.222], [1.044, 4.213, 10.744], [2.069, 1.305, 7.384], [4.322, 8.553, 10.768], [1.523, 7.255, 12.3], [8.66, 9.492, 11.311], [1.143, 5.997, 13.226], [8.075, 2.988, 10.365], [2.666, 6.396, 6.019], [0.243, 10.16, 8.609], [8.839, 8.761, 9.852], [2.638, 3.753, 10.532], [0.659, 4.748, 12.253], [9.349, 5.873, 6.039], [5.819, 10.269, 9.328], [1.041, 8.619, 11.59], [7.893, 6.458, 13.428], [8.902, 1.745, 8.107], [5.784, 1.997, 10.349], [9.834, 4.478, 6.752], [4.027, 6.005, 10.374], [0.208, 7.942, 15.263], [0.072, 3.094, 10.084], [1.863, 9.152, 6.908], [10.144, 7.732, 7.688], [6.03, 9.548, 5.197], [9.42, 3.087, 5.947], [0.948, 4.583, 6.901], [9.185, 1.55, 6.507], [3.348, 5.159, 8.085], [5.08, 7.204, 10.289], [7.209, 9.273, 7.533], [2.166, 7.961, 5.793], [6.397, 2.615, 15.762], [10.24, 8.668, 9.012], [1.052, 7.322, 16.551], [1.078, 0.036, 7.269], [4.611, 9.432, 7.376], [5.838, 8.989, 8.331], [5.655, 7.423, 8.719], [5.697, 2.64, 18.415], [3.046, 4.451, 20.162], [1.648, 4.324, 23.88], [1.075, 4.422, 16.411], [8.278, 7.637, 19.558], [4.087, 0.815, 23.93], [9.85, 0.89, 18.299], [8.285, 1.073, 19.529], [1.683, 2.577, 21.923], [0.898, 2.135, 18.014], [1.647, 0.824, 23.876], [6.899, 7.818, 23.881], [8.232, 9.518, 17.984], [5.524, 4.318, 22.407], [0.276, 4.32, 22.405], [8.192, 6.067, 23.505], [0.567, 4.222, 20.272], [7.1, 2.687, 19.85], [6.737, 8.431, 15.914], [1.643, 5.944, 19.774], [9.122, 3.082, 17.133], [4.089, 4.317, 23.931], [5.524, 0.816, 22.408], [9.337, 0.82, 23.933], [7.368, 0.325, 14.856], [1.685, 9.568, 21.922], [5.522, 9.629, 18.352], [9.34, 4.319, 23.93], [3.01, 7.8, 19.966], [0.477, 7.778, 20.069], [9.656, 2.571, 22.115], [3.199, 2.784, 18.391], [8.144, 4.343, 19.516], [8.191, 9.566, 23.506], [9.661, 9.572, 22.117], [4.408, 2.566, 22.117], [7.014, 9.593, 19.716], [3.031, 0.712, 19.882], [6.934, 6.069, 21.921], [9.659, 6.069, 22.111], [9.23, 0.592, 16.365], [4.419, 4.403, 18.703], [5.803, 7.925, 20.249], [2.765, 6.301, 16.001], [8.19, 2.568, 23.507], [4.409, 9.566, 22.114], [6.935, 9.563, 21.924], [6.899, 4.321, 23.877], [1.649, 7.817, 23.874], [4.466, 0.939, 18.511], [1.685, 6.065, 21.918], [9.777, 7.888, 18.242], [3.156, 8.066, 14.977], [4.409, 6.066, 22.114], [0.273, 0.822, 22.407], [5.845, 0.789, 20.274], [0.488, 0.866, 20.244], [5.722, 4.311, 20.355], [1.869, 9.506, 19.718], [1.788, 2.589, 19.86], [9.341, 7.817, 23.927], [1.608, 1.249, 15.347], [0.276, 7.818, 22.402], [5.527, 7.816, 22.407], [2.94, 6.066, 23.503], [2.939, 2.568, 23.506], [4.089, 7.816, 23.931], [7.128, 5.993, 19.868], [2.94, 9.565, 23.505], [6.933, 2.567, 21.924], [6.896, 0.817, 23.877], [4.455, 7.81, 18.548], [4.084, 4.252, 16.382], [10.497, 6.698, 14.217], [6.126, 5.019, 14.891], [0.887, 9.3, 14.821], [0.362, 9.624, 18.288], [9.322, 8.324, 16.085], [4.61, 7.188, 16.558], [10.121, 9.315, 12.031], [7.879, 5.293, 14.707], [9.946, 4.681, 17.054], [5.674, 6.052, 18.512], [2.279, 2.648, 16.445], [2.972, 5.986, 18.135], [5.081, 8.274, 15.168], [5.514, 1.069, 13.903], [8.669, 5.68, 16.273], [8.006, 9.631, 16.112], [8.73, 3.806, 14.336], [8.3, 2.198, 15.406], [2.98, 9.327, 17.847], [2.205, 9.704, 11.854], [4.641, 10.02, 15.066], [3.707, 1.123, 16.684], [2.606, 9.968, 15.782]]}, "structure_after_r2SCAN": {"cell_angstrom": [10.5, 10.5, 29.0], "elements": "O O O Si O Si Si Si O O O O O O Si O Si Si O O O O O O Si O Si O O Si Si Si O Si O O O Si Si O O O O O O O O Si O O O Si O Si O O O O O O Si O Si O Si O Si O Si O Si O O O O O O O Hf O O O O O O Hf Hf Hf O Hf O Hf O O Hf O O O O O O O O O O Hf O O Hf O O O O Hf O Hf Hf O O O O Hf O Hf O O Hf O O O Hf Hf O O Hf Hf Hf Hf O Hf Hf O O Hf O O O O O O O O Ge Ge O Zr O Ge Zr O Ge O Zr O O O O Zr", "tags": "101000111111111001111000110001010101111100111011101011100000001001110000112112112122122211111222121211211222112211112222212112211111212222212221111111111111111111111111", "positions_angstrom": [[4.623, 0.058, 12.27], [4.009, 0.845, 5.664], [2.24, 5.334, 14.063], [4.506, 9.771, 5.779], [3.148, 3.468, 6.131], [2.521, 4.906, 6.727], [2.897, 5.078, 9.627], [9.153, 2.97, 9.184], [4.241, 2.668, 14.104], [5.366, 7.56, 13.386], [10.154, 5.683, 18.166], [0.871, 8.151, 10.005], [1.294, 5.466, 9.735], [7.545, 8.724, 12.255], [7.185, 1.812, 11.161], [4.399, 2.02, 8.024], [7.486, 9.611, 5.97], [4.843, 1.109, 9.343], [6.888, 1.95, 12.772], [3.481, 0.483, 9.984], [8.117, 0.462, 11.068], [7.993, 0.663, 5.829], [10.472, 0.589, 6.213], [8.596, 8.468, 5.556], [3.638, 9.891, 11.182], [6.316, 6.743, 11.153], [9.773, 7.464, 6.112], [3.448, 8.718, 5.067], [9.188, 4.302, 8.241], [5.088, 3.595, 15.133], [3.411, 1.947, 6.726], [6.75, 7.349, 12.585], [0.634, 7.739, 5.222], [1.025, 4.118, 10.658], [2.069, 1.305, 7.384], [4.256, 8.476, 10.68], [1.461, 7.169, 12.247], [8.628, 9.445, 11.287], [1.059, 5.866, 13.099], [8.056, 2.949, 10.372], [2.666, 6.396, 6.019], [0.243, 10.16, 8.609], [8.818, 8.747, 9.822], [2.623, 3.679, 10.479], [0.571, 4.63, 12.141], [9.349, 5.873, 6.039], [5.818, 10.261, 9.338], [1.007, 8.556, 11.565], [7.789, 6.377, 13.363], [8.902, 1.745, 8.107], [5.747, 1.966, 10.386], [9.834, 4.478, 6.752], [4.008, 5.936, 10.379], [0.043, 7.787, 15.084], [0.068, 2.998, 10.008], [1.863, 9.152, 6.908], [10.144, 7.732, 7.688], [6.03, 9.548, 5.197], [9.42, 3.087, 5.947], [0.948, 4.583, 6.901], [9.185, 1.55, 6.507], [3.348, 5.159, 8.085], [5.049, 7.138, 10.237], [7.209, 9.273, 7.533], [2.166, 7.961, 5.793], [6.24, 2.47, 15.554], [10.228, 8.672, 8.998], [0.878, 7.192, 16.388], [1.078, 0.036, 7.269], [4.611, 9.432, 7.376], [5.838, 8.989, 8.331], [5.655, 7.423, 8.719], [5.478, 2.449, 18.174], [2.805, 4.269, 19.924], [1.392, 4.14, 23.628], [0.879, 4.248, 16.232], [8.045, 7.458, 19.308], [3.831, 0.631, 23.677], [9.628, 0.73, 18.021], [8.046, 0.889, 19.267], [1.428, 2.393, 21.671], [0.728, 1.901, 17.745], [1.391, 0.64, 23.624], [6.644, 7.634, 23.628], [8.036, 9.357, 17.743], [5.269, 4.134, 22.154], [0.021, 4.136, 22.152], [7.937, 5.883, 23.252], [0.326, 4.029, 20.026], [6.874, 2.502, 19.597], [6.566, 8.24, 15.703], [1.411, 5.764, 19.537], [8.932, 2.857, 16.903], [3.834, 4.133, 23.678], [5.269, 0.632, 22.155], [9.082, 0.636, 23.68], [7.137, 0.145, 14.677], [1.43, 9.384, 21.67], [5.329, 9.454, 18.106], [9.085, 4.135, 23.678], [2.772, 7.647, 19.746], [0.239, 7.614, 19.834], [9.4, 2.388, 21.862], [2.992, 2.603, 18.163], [7.917, 4.157, 19.266], [7.935, 9.382, 23.253], [9.405, 9.388, 21.864], [4.152, 2.382, 21.864], [6.804, 9.426, 19.46], [2.792, 0.549, 19.671], [6.679, 5.885, 21.669], [9.403, 5.885, 21.859], [9.049, 0.407, 16.084], [4.202, 4.224, 18.477], [5.574, 7.75, 20.011], [2.585, 6.16, 15.835], [7.934, 2.385, 23.255], [4.154, 9.382, 21.862], [6.68, 9.379, 21.671], [6.644, 4.137, 23.625], [1.393, 7.633, 23.622], [4.231, 0.752, 18.296], [1.43, 5.881, 21.666], [9.565, 7.704, 18.001], [2.978, 7.916, 14.784], [4.154, 5.882, 21.862], [0.018, 0.638, 22.154], [5.602, 0.609, 20.031], [0.235, 0.691, 19.989], [5.497, 4.125, 20.112], [1.626, 9.345, 19.477], [1.556, 2.406, 19.602], [9.085, 7.633, 23.674], [1.469, 1.101, 15.07], [0.021, 7.634, 22.15], [5.272, 7.632, 22.155], [2.685, 5.882, 23.25], [2.684, 2.384, 23.253], [3.834, 7.632, 23.678], [6.914, 5.808, 19.62], [2.685, 9.381, 23.252], [6.677, 2.383, 21.672], [6.641, 0.633, 23.625], [4.241, 7.642, 18.352], [3.927, 4.104, 16.209], [10.386, 6.512, 14.077], [5.969, 4.894, 14.726], [0.708, 9.147, 14.638], [0.139, 9.449, 18.035], [9.133, 8.145, 15.852], [4.428, 7.036, 16.367], [10.089, 9.257, 12.004], [7.722, 5.174, 14.595], [9.745, 4.465, 16.883], [5.46, 5.872, 18.288], [2.116, 2.498, 16.177], [2.785, 5.837, 17.938], [4.907, 8.117, 14.978], [5.341, 0.95, 13.817], [8.475, 5.528, 16.179], [7.819, 9.449, 15.884], [8.61, 3.725, 14.202], [8.128, 2.016, 15.083], [2.793, 9.208, 17.651], [2.182, 9.634, 11.825], [4.467, 9.86, 14.885], [3.532, 0.969, 16.443], [2.425, 9.816, 15.569]]}, "run_times": ["melt and quench of 2 cells with the learned potential PET-MAD, 64 runs (168 atoms): 2,109 to 6,136 s each on 4 vCPUs (AMD EPYC, Intel Xeon).", "r²SCAN relaxation, 128 runs (168 atoms): 109 to 1,569 s each on 16 vCPUs (AMD EPYC, Intel Xeon).", "HSE06 single point, 4 runs (168 atoms): 424 to 1,477 s each on 16 vCPUs (AMD EPYC, Intel Xeon)."]}